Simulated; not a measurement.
{"formula": "Ba2YbSbO6", "space_group": "Fm-3m", "property": "Bader charges", "method": {"name": "r²SCAN, with Bader's analysis of the density", "program": "our DFT code", "known_error": "In our tests on over 100 crystals, our DFT code's and VASP's mean charges of an element differed by 0.01 e in the median, and by about 0.3 e at most, in perchlorates, where our DFT code's match a calculation with all the electrons."}, "notes": ["A Bader charge is not an oxidation state: in a salt it's usually smaller, and in an alloy it also counts how the atoms share the space.", "Our own script averages the atoms' charges, and gives any maximum of the density on a bond between two like atoms of a non-metal or metalloid to those atoms.", "The values leave out spin–orbit coupling.", "The remaining notes are on the crystal's structure and ground state.", "r²SCAN binds trivalent Yb too weakly, by about 0.6 eV for each Yb atom beyond its usual error, and divalent YbCl₂ by 0.4, in our tests against measurement. It also puts Yb's filled 4f levels too high, which narrows the gap of a compound of divalent Yb or closes it.", "Beside the open 4f shell of trivalent Ce, Eu or Yb, the gap in r²SCAN usually opens at the 4f levels, and was 4 to 8 times too narrow in our tests on five oxides.", "With spin–orbit coupling a gap in r²SCAN is usually too narrow, so it needn't be nearer the real one than the gap without.", "r²SCAN can choose the wrong magnetic order, or give one to a crystal that really has none."], "caution": "The crystal's structure or ground state is in some doubt; see the notes after the results.", "values": {"mean_charges_e": {"Ba": 1.58, "Yb": 2.15, "Sb": 3.05, "O": -1.39}, "mean_basin_volumes_Å3": {"Ba": 22.5, "Yb": 11.6, "Sb": 8.7, "O": 13.6}}, "structure": {"cell": {"a": 8.38}, "sites": [["Ba", "8c", 0.25, 0.25, 0.25], ["Yb", "4a", 0, 0, 0], ["Sb", "4b", 0.5, 0.5, 0.5], ["O", "24e", 0.2622, 0, 0]], "relaxed_in": "r²SCAN", "starting_structure": "a measured one from the Crystallography Open Database"}, "ground_state": {"method": "r²SCAN", "program": "our DFT code", "energy_above_hull_meV_per_atom": 0, "magnetic_order": "ferromagnetic", "kind_of_order_is_decided_in_this_method": false}, "notes_on_the_results": {"notes": ["The remaining notes are on the crystal's structure and ground state.", "The magnetic order is undecided, since the lowest states are too close to rank with confidence."]}, "run_times": {"this_property": ["Our DFT code, r²SCAN single point with Bader charges (10 atoms, 7×7×7 k-mesh, spin-polarised): 68 s on 4 vCPUs (AMD EPYC)."]}}